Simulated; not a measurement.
{"formula": "Rb2AlH2F3", "space_group": "Cmmm", "property": "orbital make-up of the electronic states", "method": {"name": "r²SCAN, with Löwdin's projections of the states", "program": "our DFT code", "known_error": "In our tests on 61 crystals, our DFT code and VASP agreed within 0.05 eV on a centre and 1 point on a share nine times in ten, but another choice of orbitals often changes a share by 10 to 60% of itself, and typically moves a centre by 0.1 eV, or by 0.3 for an early metal's d and 0.7 for a metal's p."}, "notes": ["Our DFT code projects the states on free atoms' orbitals, made orthogonal by Löwdin's method, and our own script averages over energy, so counts and shares are approximate.", "A shell's centre is the mean energy of the middle 80% of its filled states, over all its element's atoms, and its marks are the means around their 10% and 90% points. Its count includes its share of the bonds, so a formally empty shell has one too.", "What a shell has below the lowest energy that is counted, as in the 2s bands of N, O and F, is left out, so its count can be short.", "Energies are from the valence-band top, and states are counted down to −12 eV, or −17 for Rb 4p. A shell may have gaps between its marks, so its centre is a mean and needn't be a level. Weight in a distant band can pull a mark far out, and the centre too.", "The shares of the highest filled and the lowest empty state are means over any states that are degenerate with them. Those within 0.3 eV can differ, since a flatter band nearby can outweigh that state.", "These states are calculated without spin–orbit coupling, which would split Rb 4p.", "The remaining notes are on the crystal's structure and ground state.", "The gap in r²SCAN is typically 20 to 30% too narrow, by our tests."], "caution": "Some of these results are doubtful; see the notes after them.", "structure": {"cell": {"a": 8.458, "b": 8.938, "c": 3.818}, "sites": [["Rb", "4e", 0.25, 0.25, 0], ["Al", "2c", 0.5, 0, 0.5], ["H", "4h", 0.2994, 0, 0.5], ["F", "2b", 0.5, 0, 0], ["F", "4j", 0, 0.2963, 0.5]], "relaxed_in": "r²SCAN", "starting_structure": "a calculated one, made by putting other elements into a structure from the Materials Project or the Crystallography Open Database and relaxing it with the learned potential PET-OMat"}, "values": {"filled_shells": {"Rb 4p": {"electrons_per_atom": 6.0, "centre_eV": -9.33, "lower_mark_eV": -9.5, "upper_mark_eV": -9.1}, "Al 3p": {"electrons_per_atom": 1.0, "centre_eV": -2.94, "lower_mark_eV": -7.4, "upper_mark_eV": -0.2}, "H 1s": {"electrons_per_atom": 1.4, "centre_eV": -0.59, "lower_mark_eV": -3.1, "upper_mark_eV": -0.2}, "F 2p": {"electrons_per_atom": 5.7, "centre_eV": -3.89, "lower_mark_eV": -5.9, "upper_mark_eV": -2.7}}, "shares_within_0.3_eV_of_the_valence_band_top_percent": {"H 1s": 55, "F 2p": 21, "Al 3p": 19, "the rest": 4}, "shares_within_0.3_eV_of_the_conduction_band_bottom_percent": {"F 2p": 3, "H 1s": 3, "Al 3p": 2, "the rest": 93}, "shares_of_the_highest_filled_state_percent": {"H 1s": 56, "Al 3p": 21, "F 2p": 20, "the rest": 3}, "shares_of_the_lowest_empty_state_percent": {"H 1s": 4, "F 2p": 4, "the rest": 92}}, "ground_state": {"method": "r²SCAN", "program": "our DFT code", "energy_above_hull_meV_per_atom": 27, "magnetic_order": "none"}, "notes_on_the_results": {"notes": ["The highest energy at which Rb 4p holds most of the states is −8.97 eV, and the next band begins 1.65 eV above that.", "The rest of the states lies in shells that aren't named, such as most elements' outer s, or in no orbital, as between the atoms. At the conduction-band bottom it is so large that the named shells are a poor description. Most metals' empty p shells aren't projected on, so their neighbours' counts and shares take in part of that weight."]}, "run_times": {"this_property": ["Our DFT code, r²SCAN single point with density of states (8 atoms, 112 k-points, 1,215-point k-mesh for the density of states): 8 s on 16 vCPUs (Intel Xeon)."]}}